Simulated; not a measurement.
{"formula": "Se2S", "space_group": "C2", "property": "point defect", "of": {"defect": "N on S's site"}, "method": {"name": "r²SCAN+rVV10 supercell at one k-point, searched from several starting structures in PBEsol, corrected for its size, and set against HSE06's band edges", "program": "VASP 6.6.1, with our DFT code for the band edges and the permittivity, and pydefect 0.10.1 for the correction", "known_error": "Twenty-four acceptors' levels were 0.26 eV from measured ones on average, and mostly too deep; formation energies were 0.5 eV off for Schottky and Frenkel pairs, nearly all in halides, and a like calculation of neutral oxygen vacancies was 0.8 eV off."}, "notes": ["Charges from +1 to −1 were calculated, in a supercell of 48 atoms whose images lie 11.5 Å apart. There, at one mean-value k-point, away from Γ, VASP relaxed eleven defect structures with PBEsol, and then, with r²SCAN+rVV10, the best at each charge that the defect held. A relaxation stops, often at its first step in the second functional, once it is predicted to gain under 4 meV more in the first or 8 meV in the second, and that gain is counted. One that runs out of steps may have up to 50 meV left. The size correction (after Kumagai and Oba) uses a static permittivity of 6.5 to 12.2 by axis.", "N₂ is taken as no richer than at 1000 K and 1 bar, and all else is at 0 K.", "Only the nearest neighbours are listed, so longer bonds may be left out.", "The remaining notes are on the crystal's structure and ground state.", "The gap in r²SCAN+rVV10 is typically 20 to 30% too narrow, by our tests."], "caution": "Some of these results are doubtful; see the notes after them.", "structure": {"cell": {"a": 7.288, "b": 4.448, "c": 4.824, "beta": 90.69}, "sites": [["Se", "4c", 0.1148, 0, 0.3256], ["S", "2a", 0, 0.6933, 0]], "relaxed_in": "r²SCAN+rVV10", "starting_structure": "a calculated one from the Alexandria database"}, "values": {"host_band_gap_eV": 2.05, "stable_charges": [1, 0, -1], "transition_levels": [{"charges": "+1/0", "above_valence_band_eV": 0.28, "below_conduction_band_eV": 1.76}, {"charges": "0/-1", "above_valence_band_eV": 0.82, "below_conduction_band_eV": 1.22}], "formation_energy_with_fermi_level_at_valence_band_top_eV": {"+1": 3.15, "0": 3.44, "-1": 4.26}, "formation_energy_with_fermi_level_in_mid_gap_eV": 3.24, "growth_for_these_energies": {"favours_the_defect": "most", "chemical_potentials_from_elements_at_0_K_eV": {"N": -1.03, "S": 0.0}, "in_equilibrium_with": ["the phases into which the crystal would decompose, in its place", "N₂ gas at 1000 K and 1 bar", "elemental S"]}, "unpaired_electrons": {"+1": 0, "0": 1, "-1": 0}, "capture_of_a_carrier": {"charge_before": 0, "captures": "electron", "zero_phonon_line_eV": 1.22, "relaxation_energy_eV": 0.41, "mean_phonon_energy_meV": 34, "huang_rhys_factor": null, "classical_barrier_to_nonradiative_capture_eV": 0.41, "emission_peak_if_radiative_eV": 0.82, "emission_width_at_300_K_eV": 0.36}}, "ground_state": {"method": "r²SCAN+rVV10", "program": "our DFT code", "energy_above_hull_meV_per_atom": 35, "magnetic_order": "none"}, "notes_on_the_results": {"notes": ["Aligned by the mean electrostatic potential, HSE06's valence-band top lies 0.25 eV below r²SCAN+rVV10's, and its conduction-band bottom 0.33 eV above r²SCAN+rVV10's, whose gap is 1.46 eV with the supercell's settings. Unless it is said below, a deep level stays put while those edges move, so its depth changes by that edge's shift.", "At a charge of −1, it has 2 Se at 1.85 Å, where S had 2 Se at 2.24 Å, and lies 0.4 Å off the site. At a charge of 0, with one unpaired electron and 63% of the atoms' spin on one N and one Se, it has 2 Se at 1.80 Å, where S had 2 Se at 2.24 Å, and lies 0.8 Å off the site. At a charge of +1, it has 2 Se at 1.73 to 1.77 Å, where S had 2 Se at 2.24 Å, and lies 0.9 Å off the site.", "These energies put the crystal 35 meV per atom above its competing phases of other formulas, so it is taken as level with them, which narrows the chemical potentials' range or fixes them.", "At a charge of 0 the defect can capture an electron from the conduction-band bottom, which frees 1.22 eV. The atoms then move, by 5.5 amu^½ Å in mass-weighted distance, and give 0.41 eV to phonons, so the emission peaks at 0.82 eV. By the forces that set off that motion, the phonons' mean energy is 34 meV, and so the Huang–Rhys factor is 12. That makes the band 0.28 eV wide at half its height in the cold, and 0.36 eV at 300 K. The two states' parabolas cross 0.41 eV up, which is the classical barrier to capture without light. Any error in HSE06's gap passes into these energies. Stiff modes rule the phonons' mean energy, and far softer ones the atoms' motion, so that Huang–Rhys factor can't be trusted. In our tests in GaN, this method's emission peaks were 0.15 to 0.9 eV too low."]}, "run_times": {"this_property": ["Our DFT code, r²SCAN single point, 2 runs (3 atoms): 6 s (128 k-points) and 9 s (486 k-points) on 4 vCPUs (Intel Xeon).", "Our DFT code, r²SCAN single point with band energies, 3 runs (3 atoms, 128 k-points): from 6 s (bands at 27 k-points) to 11 s (bands at 215 k-points) on 4 vCPUs (Intel Xeon), summing to 24 s.", "Our DFT code, HSE06 single point with band energies (3 atoms, 180 k-points, bands at 7 k-points): 59 s on 16 vCPUs (Intel Xeon).", "Our DFT code, r²SCAN single point with band energies (3 atoms, 240 k-points, bands at 4 k-points): 4 s on 4 vCPUs (AMD EPYC).", "Our DFT code, r²SCAN DFPT Γ-point phonons, permittivity and Born charges with their ground state (3 atoms, 180 k-points, further k-points of its own for the field's response): 17 s on 16 vCPUs (Intel Xeon).", "pydefect, finite-size charge corrections, 11 runs: 2 to 4 s each on 4 vCPUs, summing to 28 s.", "Its runs, timed or not, include those on the perfect crystal, and any on an element, but not those behind its hull of competing phases."]}}